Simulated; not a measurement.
{"formula": "SrNi2O4", "space_group": "P2_1/m", "property": "magnetic ordering temperature, exchange couplings and magnons", "method": {"name": "r²SCAN+U (U = 2.4 eV on Ni) fit to collinear orders' energies, with a classical Monte Carlo", "program": "The DFT code and UppASD 6.0.2", "known_error": "On oxides and fluorides with a U it was mostly too low, and came within a quarter of the measured ordering temperature for 7 of 9 in our first test but only 1 of 11 in a second, where it gave 0.1 to 2 times the measured one, and it was far too high for a ferromagnetic iodide."}, "notes": ["These values belong to the calculated collinear order, which may well not be the real one, and another order would have others.", "The couplings are from the energies of collinear orders, with the relaxed crystal held. 68 runs were made, in cells of up to 56 atoms. The k-meshes have 30 to 60 points.", "The model leaves out anisotropy, which can hold a collinear order against a small gain.", "The Curie–Weiss temperature is much rougher than an ordering temperature, and can have the wrong sign where couplings compete.", "A coupling's neighbours are the number of such pairs that an atom of its first site has, on average.", "With the same couplings, quantum spins S would have mean-field and Curie–Weiss temperatures (S + 1)/S times as large as these classical ones.", "With a U the couplings and magnons may still be too strong. Classical spins order too low, which can hide that in the temperature.", "An element's sites are numbered as they come in the structure.", "The remaining notes are on the crystal's structure and ground state.", "In our tests on oxides, the gap in r²SCAN with a U missed measured ones by 0.5 eV on average, and was about as often too wide as too narrow.", "r²SCAN+U can choose the wrong magnetic order, or give one to a crystal that really has none.", "With a U, an order of the d orbitals can distort a crystal far more than it really does."], "caution": "Some of these results are doubtful; see the notes after them.", "structure": {"cell": {"a": 4.979, "b": 11.416, "c": 5.923, "beta": 90.42}, "sites": [["Sr", "2e", 0.1245, 0.25, 0.2922], ["Sr", "2e", 0.5392, 0.25, 0.8], ["Ni", "2a", 0, 0, 0], ["Ni", "2c", 0, 0, 0.5], ["Ni", "4f", 0.4991, 0.0062, 0.2523], ["O", "4f", 0.1782, 0.5829, 0.2769], ["O", "4f", 0.1824, 0.5906, 0.7809], ["O", "4f", 0.3199, 0.0949, 0.0288], ["O", "4f", 0.3239, 0.0925, 0.5338]], "relaxed_in": "r²SCAN+U (U = 2.4 eV on Ni)", "starting_structure": "a guess, made by putting other elements into a known structure and scaling its cell"}, "values": {"curie_temperature_K": null, "mean_field_temperature_K": null, "curie_weiss_temperature_K": 1.8, "model_keeps_the_order": false, "magnon_bandwidth_meV": null, "mean_spins_with_what_they_induce_μB": {"Ni2": 1.0, "Ni1": 1.0, "Ni3": 1.0}, "chief_couplings": [{"pair": "Ni2–Ni3", "distance_Å": 2.89, "neighbours": 2, "J_meV": -0.62}, {"pair": "Ni2–Ni3", "distance_Å": 2.89, "neighbours": 2, "J_meV": -0.17}, {"pair": "Ni2–Ni3", "distance_Å": 6.33, "neighbours": 2, "J_meV": 0.11}, {"pair": "Ni1–Ni3", "distance_Å": 2.89, "neighbours": 2, "J_meV": 1.01}, {"pair": "Ni1–Ni3", "distance_Å": 2.92, "neighbours": 2, "J_meV": 0.44}, {"pair": "Ni1–Ni3", "distance_Å": 6.35, "neighbours": 2, "J_meV": 0.1}, {"pair": "Ni3–Ni3", "distance_Å": 2.94, "neighbours": 1, "J_meV": -1.54}, {"pair": "Ni3–Ni3", "distance_Å": 2.99, "neighbours": 1, "J_meV": -1.3}, {"pair": "Ni3–Ni3", "distance_Å": 5.78, "neighbours": 1, "J_meV": 1.23}, {"pair": "Ni3–Ni3", "distance_Å": 5.78, "neighbours": 1, "J_meV": -0.09}, {"pair": "Ni3–Ni3", "distance_Å": 6.44, "neighbours": 2, "J_meV": 0.07}, {"pair": "Ni2–Ni1", "distance_Å": 2.96, "neighbours": 2, "J_meV": -1.07}, {"pair": "Ni2–Ni1", "distance_Å": 5.77, "neighbours": 2, "J_meV": 0.1}, {"pair": "Ni2–Ni1", "distance_Å": 6.43, "neighbours": 2, "J_meV": 0.08}, {"pair": "Ni2–Ni2", "distance_Å": 4.98, "neighbours": 2, "J_meV": -0.19}, {"pair": "Ni2–Ni2", "distance_Å": 5.71, "neighbours": 2, "J_meV": 0.14}, {"pair": "Ni2–Ni2", "distance_Å": 5.92, "neighbours": 2, "J_meV": 0.99}, {"pair": "Ni1–Ni1", "distance_Å": 4.98, "neighbours": 2, "J_meV": 0.19}, {"pair": "Ni1–Ni1", "distance_Å": 5.71, "neighbours": 2, "J_meV": 0.1}, {"pair": "Ni1–Ni1", "distance_Å": 5.92, "neighbours": 2, "J_meV": 1.31}]}, "ground_state": {"method": "r²SCAN+U", "program": "dft", "energy_above_hull_meV_per_atom": 57, "magnetic_order": "ferromagnetic", "kind_of_order_is_decided_in_this_method": false}, "notes_on_the_results": {"notes": ["They are fitted to E = −Σ J e·e over pairs of unit vectors, so a positive J favours parallel spins. There are 37 couplings, out to 7.5 Å, which take in those of longer bonds. Of the couplings, 17 are too small to tell from none, and taken as none. The fit has no separate term for 3 bonds within that reach. The fit misses the energies by 0.07 meV per spin, where those energies span 3.8 meV per spin. So large a misfit could hide weak couplings that matter, so the results are rough. One of the orders lies 2.1 meV per spin below the calculated order.", "All of one atom's couplings add up to: Ni2 −1.25, Ni1 +4.53, Ni3 −0.69 meV.", "Cooled in UppASD, the model ends in a spiral or canted state, 2.2 meV per spin below this order. That gain is 90.0% of the cooled state's energy. In that state the Ni3–Ni3 pairs at 2.94 Å that are parallel in this order have a mean cosine of −0.74, and the Ni2–Ni1 pairs at 2.96 Å that are parallel in this order have a mean cosine of −0.89.", "In a classical Monte Carlo (UppASD) the cooled state orders at 8.5 K, against 20 K in mean field. Since that state isn't the collinear order that was calculated, neither of its temperatures is given as a value. In one direction its order has next to no stiffness, since its layers or chains are hardly coupled or since couplings cancel, and a lone layer or chain of such spins never quite orders. So the Monte Carlo's figure is only an estimate: the temperature at which the order spreads across the finite sample that was simulated, or across one of its layers. Whether and where the real crystal orders would depend on its anisotropy and on quantum fluctuations, which are left out.", "The remaining notes are on the crystal's structure and ground state.", "The crystal's relaxation began in space group Pmmn with 28 atoms in the primitive cell, and didn't keep that symmetry.", "The magnetic order is undecided, since the lowest states are too close to rank with confidence.", "The gap depends on the order: in r²SCAN+U and on the same k-points, another state, with opposed spins and no net moment, has a gap that is 0.11 eV wider."]}, "run_times": {"this_property": ["r²SCAN+U single point, 68 runs (spin-polarised): from 15 s (28 atoms, 60 k-points) to 2.0 min (56 atoms, 36 k-points) on 16 vCPUs (AMD EPYC), summing to 63 min.", "UppASD, classical Heisenberg Monte Carlo temperature scan with the model's ground state (8 spins and 60 couplings per cell, supercells of some thousands of spins): 60 s on 16 vCPUs (AMD EPYC).", "Together these used 17 vCPU-hours."]}}